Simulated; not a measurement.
{"formula": "Mg2ZnN2", "space_group": "C2/m", "property": "shifts of the vibrations at Γ with pressure", "method": {"name": "harmonic modes at Γ, from force constants by perturbation theory in r²SCAN, in cells with 2% less and more volume, with the shape and atoms relaxed", "program": "The DFT code, with our own scripts for the modes and their slopes", "known_error": "In our tests on 14 insulators without moments, half of 62 measured slopes, all under 10 cm⁻¹ per GPa, were met within 0.4, and nine in ten within 1.1."}, "notes": ["A Grüneisen parameter is −d ln ν/d ln V, and a slope is that times the frequency over the bulk modulus, both at zero pressure and 0 K.", "In our tests, two codes' Grüneisen parameters differed by up to 0.15 for lines above 170 cm⁻¹, and mostly by up to 0.4 for those from 90 to 150, and none under 90 was compared. For a line near 90 cm⁻¹ that pressure softens fast, they were −5.9 and −4.4.", "Polar modes are taken at their transverse frequencies.", "The cell's angles change too, so the axes' changes needn't add up to the volume's."], "caution": "The crystal's structure or ground state is in some doubt; see the notes after the results.", "values": {"highest_mode_slope_cm-1_per_GPa": 5.9, "highest_mode_gruneisen_parameter": 0.8, "least_gruneisen_parameter_of_modes_from_50_cm-1": -0.1, "modes": [{"frequency_cm-1": 107, "symmetry": "Bg", "allowed_in": "Raman", "gruneisen_parameter": 0.1, "slope_cm-1_per_GPa": 0.1, "kinetic_energy_and_motion": "Zn 95%"}, {"frequency_cm-1": 132, "symmetry": "Ag", "allowed_in": "Raman", "gruneisen_parameter": 0.7, "slope_cm-1_per_GPa": 1.0, "kinetic_energy_and_motion": "Zn 87%"}, {"frequency_cm-1": 161, "symmetry": "Bu", "allowed_in": "infrared", "gruneisen_parameter": 1.3, "slope_cm-1_per_GPa": 2.2, "kinetic_energy_and_motion": "Mg 57%, Zn 40%"}, {"frequency_cm-1": 170, "symmetry": "Au", "allowed_in": "infrared", "gruneisen_parameter": 0.38, "slope_cm-1_per_GPa": 0.7, "kinetic_energy_and_motion": "Zn 53%, Mg 34%"}, {"frequency_cm-1": 192, "symmetry": "Ag", "allowed_in": "Raman", "gruneisen_parameter": 2.07, "slope_cm-1_per_GPa": 4.2, "kinetic_energy_and_motion": "Mg 74%"}, {"frequency_cm-1": 202, "symmetry": "Ag", "allowed_in": "Raman", "gruneisen_parameter": 1.39, "slope_cm-1_per_GPa": 3.0, "kinetic_energy_and_motion": "Zn 64%, N 19%, Mg 17%"}, {"frequency_cm-1": 210, "symmetry": "Bu", "allowed_in": "infrared", "gruneisen_parameter": 1.61, "slope_cm-1_per_GPa": 3.6, "kinetic_energy_and_motion": "Mg 64%, N 19%, Zn 18%"}, {"frequency_cm-1": 214, "symmetry": "Bg", "allowed_in": "Raman", "gruneisen_parameter": 0.69, "slope_cm-1_per_GPa": 1.6, "kinetic_energy_and_motion": "Mg 62%, N 34%"}, {"frequency_cm-1": 269, "symmetry": "Ag", "allowed_in": "Raman", "gruneisen_parameter": 1.71, "slope_cm-1_per_GPa": 4.9, "kinetic_energy_and_motion": "Mg 91%"}, {"frequency_cm-1": 294, "symmetry": "Bu", "allowed_in": "infrared", "gruneisen_parameter": -0.1, "slope_cm-1_per_GPa": -0.3, "kinetic_energy_and_motion": "Mg 53%, N 38%"}, {"frequency_cm-1": 309, "symmetry": "Au", "allowed_in": "infrared", "gruneisen_parameter": 0.99, "slope_cm-1_per_GPa": 3.3, "kinetic_energy_and_motion": "Mg 65%, N 34%"}, {"frequency_cm-1": 330, "symmetry": "Ag", "allowed_in": "Raman", "gruneisen_parameter": 0.31, "slope_cm-1_per_GPa": 1.1, "kinetic_energy_and_motion": "Mg 63%, N 34%"}, {"frequency_cm-1": 343, "symmetry": "Bu", "allowed_in": "infrared", "gruneisen_parameter": 0.64, "slope_cm-1_per_GPa": 2.4, "kinetic_energy_and_motion": "Mg 65%, N 20%"}, {"frequency_cm-1": 355, "symmetry": "Bg", "allowed_in": "Raman", "gruneisen_parameter": 0.64, "slope_cm-1_per_GPa": 2.5, "kinetic_energy_and_motion": "Mg 65%, N 34%"}, {"frequency_cm-1": 360, "symmetry": "Ag", "allowed_in": "Raman", "gruneisen_parameter": 0.29, "slope_cm-1_per_GPa": 1.1, "kinetic_energy_and_motion": "Mg 81%"}, {"frequency_cm-1": 395, "symmetry": "Bu", "allowed_in": "infrared", "gruneisen_parameter": 0.7, "slope_cm-1_per_GPa": 3.0, "kinetic_energy_and_motion": "Mg 63%, N 30%"}, {"frequency_cm-1": 413, "symmetry": "Ag", "allowed_in": "Raman", "gruneisen_parameter": 0.69, "slope_cm-1_per_GPa": 3.0, "kinetic_energy_and_motion": "N 52%, Mg 48%"}, {"frequency_cm-1": 485, "symmetry": "Bu", "allowed_in": "infrared", "gruneisen_parameter": 1.32, "slope_cm-1_per_GPa": 6.9, "kinetic_energy_and_motion": "N 76%, Mg 20%"}, {"frequency_cm-1": 505, "symmetry": "Bg", "allowed_in": "Raman", "gruneisen_parameter": 1.83, "slope_cm-1_per_GPa": 9.9, "kinetic_energy_and_motion": "N 65%, Mg 35%"}, {"frequency_cm-1": 518, "symmetry": "Au", "allowed_in": "infrared", "gruneisen_parameter": 1.74, "slope_cm-1_per_GPa": 9.7, "kinetic_energy_and_motion": "N 66%, Mg 34%"}, {"frequency_cm-1": 533, "symmetry": "Ag", "allowed_in": "Raman", "gruneisen_parameter": 1.09, "slope_cm-1_per_GPa": 6.2, "kinetic_energy_and_motion": "N 89%"}, {"frequency_cm-1": 547, "symmetry": "Bu", "allowed_in": "infrared", "gruneisen_parameter": 1.13, "slope_cm-1_per_GPa": 6.6, "kinetic_energy_and_motion": "N 81%; stretches Zn–N"}, {"frequency_cm-1": 560, "symmetry": "Ag", "allowed_in": "Raman", "gruneisen_parameter": 1.29, "slope_cm-1_per_GPa": 7.8, "kinetic_energy_and_motion": "N 85%; stretches Zn–N"}, {"frequency_cm-1": 633, "symmetry": "Au", "allowed_in": "infrared", "gruneisen_parameter": 1.43, "slope_cm-1_per_GPa": 9.7, "kinetic_energy_and_motion": "N 67%, Mg 33%"}, {"frequency_cm-1": 641, "symmetry": "Bg", "allowed_in": "Raman", "gruneisen_parameter": 1.48, "slope_cm-1_per_GPa": 10.2, "kinetic_energy_and_motion": "N 65%, Mg 35%"}, {"frequency_cm-1": 652, "symmetry": "Bu", "allowed_in": "infrared", "gruneisen_parameter": 0.81, "slope_cm-1_per_GPa": 5.7, "kinetic_energy_and_motion": "N 94%; stretches Zn–N"}, {"frequency_cm-1": 686, "symmetry": "Ag", "allowed_in": "Raman", "gruneisen_parameter": 0.8, "slope_cm-1_per_GPa": 5.9, "kinetic_energy_and_motion": "N 93%; stretches Zn–N"}], "bulk_modulus_GPa": 93, "percent_change_of_axes_for_1_percent_of_volume": {"a": 0.61, "b": -0.03, "c": 0.59}}, "structure": {"cell": {"a": 11.135, "b": 3.872, "c": 7.379, "beta": 123.53}, "sites": [["Mg", "4i", 0.0535, 0, 0.2299], ["Mg", "4i", 0.3368, 0, 0.999], ["Zn", "4i", 0.3595, 0, 0.3826], ["N", "4i", 0.18, 0, 0.0995], ["N", "4i", 0.476, 0, 0.6911]], "relaxed_in": "r²SCAN", "starting_structure": "a calculated one from the Alexandria database"}, "ground_state": {"method": "r²SCAN", "program": "dft", "energy_above_hull_meV_per_atom": 67, "magnetic_order": "none"}, "notes_on_the_results": {"notes": ["A separate calculation of its harmonic spectrum, by frozen waves, found no imaginary mode at its own wavevectors.", "The remaining notes are on the crystal's structure and ground state.", "The crystal lies 67 meV per atom above another structure of this formula, one from our own calculations in space group I4/mmm.", "At its size, the gap in r²SCAN is typically 20 to 40% too narrow, by our tests, and can be under half the real one."]}, "run_times": {"this_property": ["r²SCAN relaxation in a fixed cell, 9 runs (10 atoms, 288 k-points): from 9 s (2 steps) to 18 s (5 steps) on 16 vCPUs (AMD EPYC), summing to 1.8 min.", "r²SCAN DFPT Γ-point phonons with their ground state, 3 runs (10 atoms, 192 k-points): 34 to 42 s each on 16 vCPUs (Intel Xeon), summing to 1.9 min.", "Together these used 59 vCPU-minutes."]}}